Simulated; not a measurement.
{"formula": "FrLiZnS2", "space_group": "I-4m2", "property": "electric field gradients and quadrupole couplings", "method": {"name": "r²SCAN", "program": "dft", "known_error": "In our tests on 74 crystals, 83 quadrupole couplings of various elements lay typically 10% from the measured ones, and within 25% four times in five, though small ones can be far off."}, "notes": ["The gradients are for atoms at rest. Vzz is the tensor's principal value of largest size. A coupling is the size of eQVzz/h, for the isotope's tabulated quadrupole moment Q (Stone, IAEA, INDC(NDS)-0833, 2021).", "We haven't compared a gradient at Fr with measurement, so the known error doesn't cover it.", "The values leave out spin–orbit coupling.", "The remaining notes are on the crystal's structure and ground state.", "Nearly all the compounds of Fr from which the hull is built are copies of like elements' compounds, so a missing competing phase is likelier than usual.", "The gap in r²SCAN is typically 20 to 30% too narrow, by our tests."], "structure": {"cell": {"a": 4.074, "c": 14.397}, "sites": [["Fr", "2a", 0, 0, 0], ["Li", "2c", 0, 0.5, 0.25], ["Zn", "2d", 0, 0.5, 0.75], ["S", "4e", 0, 0, 0.3389]], "relaxed_in": "r²SCAN", "starting_structure": "a guess, made by putting other elements into another crystal's structure, with its cell estimated from like compounds, by learned potentials and a fit to DFT's volumes"}, "values": {"sites": {"Fr": {"Vzz_1e21_V_per_m2": -12.8, "asymmetry": 0.0}, "Li": {"Vzz_1e21_V_per_m2": -0.011, "asymmetry": 0.0, "isotope": "7Li", "quadrupole_coupling_size_MHz": 0.01, "highest_NQR_line_MHz": 0.005}, "Zn": {"Vzz_1e21_V_per_m2": 2.81, "asymmetry": 0.0, "Vzz_axis": "along c", "isotope": "67Zn", "quadrupole_coupling_size_MHz": 8.28, "highest_NQR_line_MHz": 2.48}, "S": {"Vzz_1e21_V_per_m2": 7.69, "asymmetry": 0.8, "isotope": "33S", "quadrupole_coupling_size_MHz": 12.9, "highest_NQR_line_MHz": 7.11}}}, "ground_state": {"method": "r²SCAN", "program": "dft", "energy_above_hull_meV_per_atom": 0, "magnetic_order": "none"}, "run_times": {"this_property": ["r²SCAN single point with electric field gradients (5 atoms, 400 k-points): 5 s on 4 vCPUs (AMD EPYC)."]}}